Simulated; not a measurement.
{"material": "amorphous Sb₅₂Ge₁₈Te₂₀Se₁₀", "family": "selector and phase-change alloys", "design": {"base": "Sb", "second": "Se", "second_percent": 10, "third": "Te", "third_percent": 20, "fourth": "Ge", "fourth_percent": 18}, "nominal_atomic_percent": {"Ge": 18.0, "Sb": 52.0, "Se": 10.0, "Te": 20.0}, "method": "One cell of this glass, which learned potentials quenched from the melt and DFT then relaxed. One cell's values scatter about the glass's. The melts were cooled under a load, which was chosen to bring six trial glasses near their measured densities. So fast a quench leaves more disorder than a real glass has, and the composition may really crystallise or unmix. VASP then calculated the cells in r²SCAN+rVV10 at one k-point, without spin. A cell counts as relaxed if no force is over 0.15 eV/Å. A learned potential proposes how the ions follow a strain or a field, and directions in which it slides are pinned. That can leave one cell's modulus a fifth too high. The moduli are Voigt's averages, an upper bound. Neighbours are counted within 0.4 Å of the sum of their covalent radii but not across four-membered rings, and their means are over the atoms. The mean bond length averages each kind of bond's median. The formation energy is from the elements' crystals and molecules, whose runs had their own cutoff and k-meshes, with no correction. The electrons' responses are plain r²SCAN's. The spectrum is of independent electrons on a finer mesh, with the empty bands raised by HSE06's shift. Tauc's line is fitted where α is 100,000 to 400,000 per cm. The index is at 1550 nm, from that spectrum alone. The index leaves out the defects' absorption, below the Tauc gap or under 0.25 eV in r²SCAN. A nearly gapless cell's index can be a fifth from the others'.", "check_against_measurements": {"summary": "Against measurements on chalcogenide films and glasses, this method's mean error, and its root-mean-square error in a change, were: density 3% low and 4% (32 cases, and 1 with no value); Young's modulus 14% low and 20% (32 cases); index 7% high and 11% (18 cases); dielectric constant κ 4% high and 24% (8 cases, and 2 with no value); Tauc gap 22% low and 29% (27 cases). Over amorphous materials of all sorts, they were 1% high and 2% for 50 bond lengths, and 1% high and 13% for 53 coordination numbers. Between like materials the Tauc gap did no better than predicting no change. There were too few cases to judge dielectric constant κ. No formation energy or thermal conductivity was compared.", "properties": {"density": {"bar": "met", "least_change_taken_as_resolved": "10%"}, "Young's modulus": {"bar": "missed, with an error in a change of 20%, against a bar of 13% and 44% for predicting no change", "least_change_taken_as_resolved": "22%"}, "refractive index": {"bar": "missed, with an error in a change of 11%, against a bar of 3.5% and 22% for predicting no change", "least_change_taken_as_resolved": "13%"}, "mean bond length": {"bar": "missed, with an error in a change of 2.7% among films, against a bar of 2% and 22% for predicting no change", "least_change_taken_as_resolved": "4%"}, "mean coordination number": {"bar": "missed, with an error in a change of 13% (15% among films), against a bar of 10% and 69% for predicting no change", "least_change_taken_as_resolved": "17%"}}, "failed": {"Tauc gap, between like materials": "an error in a change of 29%, against a bar of 9% and 24% for predicting no change"}}, "atoms_in_the_cell": {"Ge": 18, "Sb": 52, "Se": 10, "Te": 20}, "density_g_per_cm3": 5.907, "youngs_modulus_gpa": 34.275, "mean_coordination": 2.98, "mean_bond_length_angstrom": 2.772, "formation_energy_ev_per_atom": 0.059, "refractive_index": 5.643, "bulk_modulus_gpa": 21.726, "shear_modulus_gpa": 13.853, "hse06_gap_between_levels_at_gamma_ev": 0.527, "failures": ["It gave no response to a field. Its gap in r²SCAN is under 0.25 eV, which is too narrow for a finite field."], "structure_from_the_learned_potential": {"cubic_cell_side_angstrom": 14.434, "positions_angstrom": {"Ge": [[12.348, 9.774, 0.711], [7.162, 9.719, 8.859], [9.529, 9.218, 11.994], [13.293, 1.362, 4.241], [6.563, 11.896, 5.636], [2.332, 6.574, 8.522], [3.63, 4.845, 9.746], [9.645, 0.849, 11.27], [1.823, 10.156, 13.944], [5.53, 11.589, 9.05], [12.016, 12.304, 5.234], [5.451, 3.842, 8.469], [12.564, 11.771, 2.144], [0.363, 13.129, 11.754], [5.55, 12.658, 3.474], [11.326, 13.915, 1.966], [12.803, 12.387, 8.824], [0.187, 4.827, 11.45]], "Sb": [[2.561, 9.872, 5.952], [1.761, 3.171, 5.783], [10.791, 7.256, 5.812], [3.273, 7.728, 12.51], [9.567, 2.994, 0.455], [8.481, 5.977, 3.777], [6.987, 1.418, 5.793], [12.146, 1.506, 0.43], [10.918, 0.205, 4.508], [4.283, 6.911, 2.038], [6.851, 9.359, 11.768], [13.61, 1.078, 11.335], [12.701, 4.189, 9.646], [1.524, 3.377, 2.868], [4.535, 8.302, 8.847], [7.852, 9.622, 6.121], [14.366, 9.043, 4.26], [5.719, 8.673, 0.069], [2.433, 3.264, 11.61], [6.927, 5.261, 6.693], [12.186, 7.047, 9.673], [0.919, 7.29, 10.726], [4.405, 11.232, 0.206], [1.084, 9.971, 8.442], [14.405, 11.991, 4.053], [8.952, 3.21, 6.948], [0.313, 5.817, 6.711], [1.323, 1.72, 9.483], [11.295, 10.866, 7.298], [2.62, 0.262, 5.346], [13.884, 8.694, 13.208], [8.066, 9.233, 1.735], [5.652, 2.78, 12.881], [1.022, 0.357, 2.972], [6.512, 13.891, 9.917], [0.173, 6.646, 0.726], [4.207, 12.14, 6.852], [7.648, 12.206, 11.992], [9.9, 10.459, 14.323], [1.567, 6.525, 4.151], [8.773, 5.266, 11.258], [9.477, 6.76, 1.187], [3.028, 0.252, 0.384], [11.231, 7.174, 12.383], [9.929, 3.52, 4.19], [10.857, 3.335, 11.802], [9.315, 13.308, 0.29], [13.276, 8.709, 6.921], [6.234, 4.708, 2.325], [5.369, 6.526, 10.924], [3.825, 7.269, 5.865], [2.51, 13.579, 10.117]], "Se": [[6.653, 12.662, 1.381], [1.484, 9.075, 1.646], [13.387, 4.804, 13.501], [12.087, 5.095, 5.885], [11.189, 14.08, 12.927], [4.695, 2.332, 0.826], [13.951, 1.999, 6.416], [4.672, 0.465, 3.759], [0.61, 12.533, 7.868], [8.028, 1.432, 13.395]], "Te": [[12.06, 7.705, 2.36], [4.838, 1.409, 7.7], [0.925, 1.877, 13.924], [8.163, 13.489, 7.012], [13.249, 11.147, 11.075], [8.109, 1.86, 2.683], [3.469, 11.162, 2.897], [13.108, 3.546, 2.738], [9.582, 7.046, 8.415], [10.459, 10.912, 3.65], [0.6, 12.575, 14.3], [2.908, 5.558, 14.288], [11.853, 0.338, 9.061], [5.949, 8.446, 4.287], [3.707, 10.487, 10.627], [9.539, 11.147, 10.147], [7.383, 3.027, 10.025], [5.096, 4.02, 4.854], [7.148, 5.315, 13.702], [4.517, 14.312, 12.16]]}}, "structure_relaxed_by_dft": {"cubic_cell_side_angstrom": 14.56, "positions_angstrom": {"Ge": [[12.424, 9.801, 0.841], [6.989, 9.731, 8.861], [9.851, 9.396, 11.974], [13.276, 1.356, 4.34], [6.933, 11.886, 5.643], [2.064, 6.89, 8.547], [3.435, 4.975, 9.623], [9.79, 0.767, 11.333], [1.819, 10.33, 13.82], [5.509, 11.727, 9.056], [12.162, 12.461, 5.309], [5.413, 3.955, 8.493], [12.64, 11.83, 2.281], [0.443, 13.27, 11.842], [5.512, 12.849, 3.564], [11.374, 13.969, 1.981], [13.024, 12.463, 8.918], [0.231, 4.849, 11.692]], "Sb": [[2.706, 10.186, 5.998], [1.641, 3.206, 5.9], [10.843, 7.317, 5.962], [3.405, 7.842, 12.518], [9.651, 2.987, 0.467], [8.467, 6.029, 3.765], [7.061, 1.233, 5.933], [12.209, 1.459, 0.447], [10.902, 0.157, 4.532], [4.412, 7.179, 2.057], [7.155, 9.312, 11.578], [13.776, 1.101, 11.489], [12.8, 4.091, 9.955], [1.371, 3.296, 2.928], [4.648, 8.324, 8.79], [8.261, 9.57, 6.491], [14.101, 9.138, 4.221], [5.94, 8.706, 0.049], [2.525, 3.347, 11.652], [6.952, 5.289, 6.699], [12.339, 6.973, 9.803], [0.884, 7.337, 10.966], [4.605, 11.278, 0.317], [1.183, 9.969, 8.466], [0.05, 12.012, 4.148], [8.949, 3.202, 6.902], [0.199, 5.819, 6.617], [1.311, 1.769, 9.613], [11.428, 10.992, 7.386], [2.532, 0.261, 5.415], [13.933, 8.768, 13.409], [8.199, 9.246, 1.762], [5.798, 2.708, 12.963], [0.868, 0.379, 3.058], [6.674, 13.941, 9.961], [0.247, 6.724, 0.772], [4.472, 12.303, 6.716], [7.684, 12.196, 12.047], [10.014, 10.469, 14.451], [1.426, 6.955, 4.275], [8.724, 5.264, 11.279], [9.485, 6.723, 1.134], [3.186, 0.316, 0.336], [11.459, 7.289, 12.518], [9.885, 3.481, 4.145], [10.815, 3.325, 11.931], [9.41, 13.278, 0.219], [13.33, 8.803, 6.99], [6.2, 4.868, 2.382], [5.332, 6.465, 10.852], [3.971, 7.605, 5.863], [2.563, 13.733, 10.182]], "Se": [[6.436, 12.933, 1.322], [1.572, 9.359, 1.448], [13.571, 4.91, 13.777], [12.118, 5.125, 6.046], [11.289, 14.124, 13.058], [4.774, 2.426, 0.756], [13.985, 1.95, 6.526], [4.525, 0.539, 3.768], [0.664, 12.589, 7.914], [8.166, 1.375, 13.452]], "Te": [[11.933, 7.606, 2.333], [4.88, 1.465, 7.742], [1.093, 1.948, 14.008], [8.309, 13.614, 7.471], [13.599, 11.184, 11.11], [8.122, 1.818, 2.599], [3.494, 11.167, 2.943], [13.069, 3.507, 2.792], [9.716, 7.058, 8.607], [10.521, 11.001, 3.793], [0.662, 12.726, 14.384], [2.953, 5.764, 14.442], [12.071, 0.303, 9.227], [6.252, 8.774, 4.49], [3.678, 10.635, 10.613], [9.931, 11.569, 10.47], [7.385, 3.077, 10.064], [5.1, 4.059, 4.88], [7.171, 5.151, 13.755], [4.426, 14.297, 12.33]]}}, "run_times": ["melt and quench on a learned NEP in LAMMPS, and an anneal on PET-MAD-S 1.6, 6 runs (100 atoms): 967 to 1,305 s each on 4 vCPUs (AMD EPYC).", "r²SCAN+rVV10 relaxation in VASP, 6 runs (100 atoms): 356 to 1,427 s each on 16 vCPUs (AMD EPYC, Intel Xeon).", "r²SCAN response to a field in VASP, with no result, 3 runs: 125 to 14,113 s each on 16 vCPUs (AMD EPYC).", "r²SCAN+rVV10 elastic constants in VASP, 6 runs (100 atoms): 683 to 985 s each on 16 vCPUs (AMD EPYC, Intel Xeon).", "HSE06 levels in VASP, 4 runs (100 atoms): 133 to 214 s each on 16 vCPUs (AMD EPYC, Intel Xeon).", "r²SCAN optical spectrum in VASP, 4 runs (100 atoms): 368 to 1,076 s each on 16 vCPUs (AMD EPYC, Intel Xeon).", "r²SCAN response to a field in VASP (100 atoms): 4,187 s on 16 vCPUs (AMD EPYC).", "r²SCAN+rVV10 force constants in VASP (100 atoms): 864 s on 16 vCPUs (Intel Xeon)."]}